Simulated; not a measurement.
{"formula": "Na3VB6O13", "space_group": "P2_12_12_1", "property": "relaxed structure and ground state", "method": {"name": "MS2", "program": "VASP 6.6.1", "in_general": "The crystal is relaxed with density functional theory in VASP, a plane-wave PAW code, using MS2, a meta-GGA functional, with spin. DFT starts from a learned potential's guess (PET-MAD or PET-OMat) where that lies near the starting structure, and from the starting structure too where the guess goes far. A few collinear magnetic orders are tried wherever a moment survives, and the relaxation keeps the starting symmetry unless such an order lowers it. All this is at 0 K, for perfectly ordered crystals, without zero-point energy, spin–orbit coupling, a Hubbard U or long-range dispersion forces. VASP gives the energies, forces and stresses, and our own optimiser moves the atoms and the cell, with the stress corrected for the finite cutoff. In our tests, runs on one structure settled in states up to 0.17 eV per atom apart, and volumes were up to 8% too small."}, "values": {"volume_Å3_per_atom": 10.63, "density_g_per_cm3": 2.67, "formation_energy_eV_per_atom": -2.419, "band_gap_eV": 3.82, "least_direct_gap_eV": 3.82, "magnetic_order": "none"}, "structure": {"cell": {"a": 7.663, "b": 10.173, "c": 12.54}, "sites": [["Na", "4a", 0.1298, 0.0041, 0.0214], ["Na", "4a", 0.2314, 0.2926, 0.2621], ["Na", "4a", 0.2394, 0.7271, 0.2608], ["V", "4a", 0.0502, 0.9857, 0.7453], ["B", "4a", 0.029, 0.6298, 0.076], ["B", "4a", 0.0297, 0.3709, 0.0753], ["B", "4a", 0.0966, 0.0015, 0.2767], ["B", "4a", 0.2, 0.2748, 0.5057], ["B", "4a", 0.2039, 0.7255, 0.5036], ["B", "4a", 0.222, 0.5019, 0.942], ["O", "4a", 0.0229, 0.8364, 0.7935], ["O", "4a", 0.0339, 0.118, 0.3137], ["O", "4a", 0.0428, 0.0884, 0.8467], ["O", "4a", 0.0379, 0.8846, 0.3157], ["O", "4a", 0.1101, 0.8389, 0.4976], ["O", "4a", 0.1074, 0.5004, 0.04], ["O", "4a", 0.1169, 0.158, 0.4932], ["O", "4a", 0.1202, 0.5216, 0.8445], ["O", "4a", 0.1572, 0.3866, 0.4495], ["O", "4a", 0.1628, 0.7284, 0.0753], ["O", "4a", 0.1667, 0.2742, 0.0786], ["O", "4a", 0.1802, 0.6212, 0.4353], ["O", "4a", 0.2231, 0.0011, 0.1986]], "relaxed_in": "MS2", "starting_structure": "a measured one from the Crystallography Open Database", "before_relaxation": {"space_group": "P2_12_12_1", "cell": {"a": 7.736, "b": 10.188, "c": 12.57}, "sites": [["Na", "4a", 0.1306, 0.0018, 0.0246], ["Na", "4a", 0.2315, 0.2884, 0.2622], ["Na", "4a", 0.236, 0.721, 0.2615], ["V", "4a", 0.0479, 0.9927, 0.7483], ["B", "4a", 0.0315, 0.6298, 0.0751], ["B", "4a", 0.0324, 0.3701, 0.0746], ["B", "4a", 0.096, 0.0005, 0.2776], ["B", "4a", 0.1987, 0.2742, 0.5053], ["B", "4a", 0.1994, 0.726, 0.5051], ["B", "4a", 0.225, 0.5015, 0.9411], ["O", "4a", 0.0269, 0.8519, 0.8116], ["O", "4a", 0.0315, 0.117, 0.3147], ["O", "4a", 0.0365, 0.1083, 0.8386], ["O", "4a", 0.0358, 0.884, 0.3163], ["O", "4a", 0.108, 0.8393, 0.4981], ["O", "4a", 0.11, 0.4998, 0.0392], ["O", "4a", 0.1118, 0.1585, 0.4954], ["O", "4a", 0.124, 0.5103, 0.8428], ["O", "4a", 0.1614, 0.3841, 0.4459], ["O", "4a", 0.1652, 0.7283, 0.0754], ["O", "4a", 0.1669, 0.2728, 0.077], ["O", "4a", 0.1709, 0.6195, 0.4392], ["O", "4a", 0.2247, 0.0007, 0.2017]]}}, "measured": ["The calculation began from the structure of COD 4502270 (Fan et al., Crystal Growth & Design, 2009, doi:10.1021/cg900877h)."], "notes_on_the_results": {"notes": ["Relaxed Na₃VB₆O₁₃: space group P2_12_12_1, 92 atoms in the primitive cell, 10.63 Å³ per atom, 2.67 g/cm³", "Neighbours: Na1 has 8 O at 2.33 to 2.90 Å [1 more O at 3.43 Å]. Na2 has 8 O (6 at 2.33 to 2.60 and 2 at 3.00 to 3.07 Å) [1 more O at 3.32 Å]. Na3 has 8 O at 2.33 to 2.94 Å [1 more O at 3.33 Å]. V has 4 O (2 at 1.65, 1 at 1.76 and 1 at 1.84 Å) [VO₄ tetrahedron, uneven bonds, angles 103 to 119°]. B1, B2 and B6 have 4 O at 1.43 to 1.52 Å. B3, B4 and B5 have 3 O at 1.36 to 1.38 Å. O1 has 1 V at 1.65 Å and 2 Na at 2.33 and 2.37 Å. O2, O4, O9 and O12 have 2 B at 1.36 to 1.47 Å (121 to 124° apart) and 2 Na at 2.33 to 2.71 Å. O3 has 1 V at 1.65 Å and 3 Na (1 at 2.45, 1 at 2.73 and 1 at 3.00 Å). O5 and O7 have 2 B at 1.36 to 1.45 Å (127 to 128° apart) and 1 Na at 2.57 Å. O6 has 3 B (2 at 1.51 and 1 at 1.52 Å). O8 and O13 have 1 B at 1.38 to 1.46 Å, 1 V at 1.76 to 1.84 Å (B–O–V 116 to 154°) and 2 Na (1 at 2.33 to 2.44 and 1 at 2.90 to 2.94 Å). O10 and O11 have 2 B at 1.37 to 1.44 Å (120 to 123° apart) and 2 Na (1 at 2.36 to 2.40 and 1 at 2.85 to 2.90 Å). The shortest Na–B distance is 2.92 Å, Na–V 3.22 Å and Na–Na 3.68 Å.", "DFT ends in this structure both from the starting structure and from a learned potential's guess.", "Formation energy: −2.419 eV per atom, from bcc Na (space group Im-3m), bcc V (space group Im-3m), α-rhombohedral B (space group R-3m) and O₂ molecules.", "Magnetism: no moments survive from a start with parallel spins.", "Band gap (MS2): 3.82 eV, direct, at Γ."]}, "run_times": {"this_calculation": ["The learned potential PET-OMat, first guess at the structure, which DFT may not use (92 atoms): 46 s on 4 vCPUs (AMD EPYC).", "VASP, MS2 single point, 3 runs (92 atoms): from 35 min (8 k-points, spin-polarised, light settings) to 52 min (24 k-points) on 16 vCPUs (AMD EPYC), summing to 2.1 h.", "The learned potential PET-OMat, finite-difference Hessian to precondition DFT's relaxation, 2 runs (92 atoms): 45 to 50 s each on 4 vCPUs (AMD EPYC).", "VASP, MS2 relaxation (92 atoms, 8 k-points, 5 steps): 51 min on 32 vCPUs (AMD EPYC).", "VASP, MS2 relaxation (92 atoms, 4 k-points, 8 steps): 3.4 h on 16 vCPUs (AMD EPYC).", "VASP, MS2 single point with band energies (92 atoms, 12 k-points, bands at 49 k-points): 2.8 h on 16 vCPUs (AMD EPYC).", "Together these used 161 vCPU-hours."]}}